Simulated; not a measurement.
{"formula": "TiCoAs", "space_group": "F-43m", "property": "lattice thermal conductivity", "of": {"temperature_K": 300}, "method": {"name": "the phonons' Boltzmann equation with three-phonon, four-phonon and isotope scattering, and wave-like tunnelling between branches, on forces from r²SCAN", "program": "The DFT code, phono3py 4.13 and FourPhonon 1.3, with our own scripts for the force constants", "known_error": "In our test of r²SCAN near 300 K on 44 crystals that are bonded in three dimensions, it lay typically 13% above single crystals' measured values and 50% above polycrystals', and one in ten was off by a factor of 2."}, "notes": ["The conductivity is a mean over directions, for the perfect lattice as it is at 0 K, whether or not that survives to this temperature.", "The force constants were fitted to the forces in 78 randomly displaced supercells, with Born charges found by perturbation theory with r²SCAN.", "The strongest bonds set the cubic forces' share, which says little of a loosely held atom.", "The carriers' medians are weighted by the heat that each mode carries, and that of the free path needn't be the product of the other two. These medians follow whichever modes still carry the heat, so more scattering can raise them.", "Branches are counted from the lowest at each wavevector.", "The phonons' mesh has 4,913 wavevectors, and a listed mode's share of the heat is that of all its equivalent wavevectors together. The modes nearest Γ also stand for the longer waves that the mesh misses, so their shares, and those of the lowest frequencies, depend on the mesh.", "The grains' walls are taken to scatter every phonon.", "The crystal is taken as perfectly ordered, and any mixing of its elements on one kind of site, as in a solid solution, would usually lower the conductivity, and greatly if their masses differ widely.", "Wavevectors q are in the reciprocal axes of the conventional cell.", "The remaining notes are on the crystal's structure and ground state.", "The gap in r²SCAN is typically 20 to 30% too narrow, by our tests."], "structure": {"cell": {"a": 5.566}, "sites": [["Ti", "4a", 0, 0, 0], ["Co", "4c", 0.25, 0.25, 0.25], ["As", "4b", 0.5, 0.5, 0.5]], "relaxed_in": "r²SCAN", "starting_structure": "a calculated one from the Open Quantum Materials Database"}, "values": {"conductivity_W_per_m_K": 35, "isotopically_pure_conductivity_W_per_m_K": 36, "conductivity_in_100_nm_grains_W_per_m_K": 22, "frequency_below_which_heat_is_carried_in_100_nm_grains_cm-1": {"50%": 151, "90%": 239}, "percent_of_heat_by_the_lowest_three_branches_in_100_nm_grains": 82, "lattice_thermal_diffusivity_mm2_per_s": 14, "isochoric_heat_capacity_MJ_per_m3_K": 2.58, "heat_carriers": {"median_free_path_nm": 52, "median_speed_km_per_s": 3.4, "median_lifetime_ps": 15, "percent_of_heat_capacity_that_carries_half_the_heat": 4.4}, "frequency_below_which_heat_is_carried_cm-1": {"50%": 135, "90%": 229}, "percent_of_heat_by_frequency_cm-1": {"0 to 50": 13, "50 to 100": 20, "100 to 150": 26, "150 to 200": 26, "200 to 250": 10, "250 to 300": 4, "over 300": 1}, "percent_of_heat_by_branch": {"1": 24, "2": 26, "3": 38, "4": 5, "5": 2, "6": 3, "7 to 9": 2}, "modes_that_carry_the_most_heat": [{"branch": 3, "at": "q = (1/17, 1/17, 1/17)", "equivalent_wavevectors": 8, "frequency_cm-1": 41, "speed_km_per_s": 6.6, "lifetime_ps": 77, "percent_of_heat": 2.7}, {"branch": 3, "at": "q = (3/17, 1/17, 1/17)", "equivalent_wavevectors": 24, "frequency_cm-1": 77, "speed_km_per_s": 6.4, "lifetime_ps": 33, "percent_of_heat": 2.3}, {"branch": 3, "at": "q = (2/17, 2/17, 0)", "equivalent_wavevectors": 12, "frequency_cm-1": 66, "speed_km_per_s": 6.4, "lifetime_ps": 38, "percent_of_heat": 1.4}, {"branch": 3, "at": "q = (2/17, 0, 0)", "equivalent_wavevectors": 6, "frequency_cm-1": 46, "speed_km_per_s": 6.5, "lifetime_ps": 61, "percent_of_heat": 1.4}, {"branch": 1, "at": "q = (1/17, 1/17, 1/17)", "equivalent_wavevectors": 8, "frequency_cm-1": 23, "speed_km_per_s": 3.7, "lifetime_ps": 120, "percent_of_heat": 1.4}, {"branch": 2, "at": "q = (1/17, 1/17, 1/17)", "equivalent_wavevectors": 8, "frequency_cm-1": 23, "speed_km_per_s": 3.7, "lifetime_ps": 120, "percent_of_heat": 1.4}, {"branch": 3, "at": "q = (5/17, 3/17, 1/17)", "equivalent_wavevectors": 48, "frequency_cm-1": 132, "speed_km_per_s": 5.6, "lifetime_ps": 13, "percent_of_heat": 1.2}, {"branch": 3, "at": "q = (3/17, 3/17, 1/17)", "equivalent_wavevectors": 24, "frequency_cm-1": 100, "speed_km_per_s": 6.1, "lifetime_ps": 20, "percent_of_heat": 1.1}], "heat_capacity_weighted_anharmonic_linewidth_percent_of_frequency": 0.25, "cubic_forces_at_classical_thermal_displacements_percent_of_harmonic": 12, "four_phonon_percent_of_heat_carrying_phonons_scattering": 6, "tunnelling_percent_of_conductivity": 0}, "ground_state": {"method": "r²SCAN", "program": "dft", "energy_above_hull_meV_per_atom": 0, "magnetic_order": "none"}, "notes_on_the_results": {"notes": ["The conductivity would be 8% higher without four-phonon scattering, and 2% lower in the relaxation-time approximation.", "Our own correction for the longest sound waves, which phono3py's mesh samples poorly, gives 5% of the conductivity.", "By the fitted force constants, the lowest optical mode at Γ is 255 cm⁻¹, with 59% of its kinetic energy on As, 25% on Co and 16% on Ti; and the lowest mode of the waves that double the cell, at L, is 153 cm⁻¹, moving the atoms mostly across the wavevector, with 46% of its kinetic energy on Co, 42% on As and 12% on Ti. A mode can be low because its atoms are heavy, so these shares needn't show which atom is held most loosely.", "A separate calculation of its harmonic spectrum, by frozen waves, found no imaginary mode at its own wavevectors."]}, "run_times": {"this_property": ["Drawing of randomly displaced supercells: 1 s on 4 vCPUs (Intel Xeon).", "r²SCAN single point, 76 runs: from 17 s (18 atoms, 3×3×3 k-mesh) to 45 s (30 atoms, 18 k-points) on 4 vCPUs (AMD EPYC), summing to 38 min.", "r²SCAN single point, 6 runs (30 atoms): from 17 s (32 k-points) to 21 s (36 k-points) on 16 vCPUs (AMD EPYC), summing to 1.9 min.", "r²SCAN DFPT permittivity and Born charges with their ground state (3 atoms, 7×7×7 k-mesh, further k-points of its own for the field's response): 10 s on 4 vCPUs (AMD EPYC).", "phono3py and FourPhonon, phonon Boltzmann transport with three-phonon scattering and randomly sampled four-phonon processes, after a fit of force constants to given forces (3 atoms, 4,913 three-phonon q-points): 93 s on 16 vCPUs (AMD EPYC).", "Together these used 3.5 vCPU-hours."]}}